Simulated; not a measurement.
{"formula": "Cs2LiAlP2", "space_group": "Ibam", "property": "electric field gradients and quadrupole couplings", "method": {"name": "r²SCAN+rVV10", "program": "dft", "known_error": "In our tests on 74 crystals, 83 quadrupole couplings of various elements lay typically 10% from the measured ones, and within 25% four times in five, though small ones can be far off."}, "notes": ["The gradients are for atoms at rest. Vzz is the tensor's principal value of largest size. A coupling is the size of eQVzz/h, for the isotope's tabulated quadrupole moment Q (Stone, IAEA, INDC(NDS)-0833, 2021).", "The remaining notes are on the crystal's structure and ground state.", "The gap in r²SCAN+rVV10 is typically 20 to 30% too narrow, by our tests."], "structure": {"cell": {"a": 6.274, "b": 16.487, "c": 6.168}, "sites": [["Cs", "8j", 0.2243, 0.1748, 0], ["Li", "4a", 0, 0, 0.25], ["Al", "4b", 0.5, 0, 0.25], ["P", "8j", 0.2186, 0.4229, 0]], "relaxed_in": "r²SCAN+rVV10", "starting_structure": "a calculated one, made by putting other elements into a structure from the Materials Project or the Crystallography Open Database and relaxing it with the learned potential PET-OMat"}, "values": {"sites": {"Cs": {"Vzz_1e21_V_per_m2": -2.11, "asymmetry": 0.32, "isotope": "133Cs", "quadrupole_coupling_size_MHz": 0.175, "highest_NQR_line_MHz": 0.037}, "Li": {"Vzz_1e21_V_per_m2": 0.143, "asymmetry": 0.02, "isotope": "7Li", "quadrupole_coupling_size_MHz": 0.138, "highest_NQR_line_MHz": 0.069}, "Al": {"Vzz_1e21_V_per_m2": 0.31, "asymmetry": 0.12, "Vzz_axis": "along b", "isotope": "27Al", "quadrupole_coupling_size_MHz": 1.09, "highest_NQR_line_MHz": 0.326}, "P": {"Vzz_1e21_V_per_m2": -1.94, "asymmetry": 0.4}}}, "ground_state": {"method": "r²SCAN+rVV10", "program": "dft", "energy_above_hull_meV_per_atom": 0, "magnetic_order": "none"}, "notes_on_the_results": {"notes": ["By Löwdin's projections, Al's p orbital along the axis of Vzz holds 0.60 electrons, and the two across it 0.61 each on average. These counts move charge from anions to cations, so they compare only between sites with like neighbours, and to about 0.03 electron. In our tests an imbalance of under 0.2 electron followed the gradient poorly."]}, "run_times": {"this_property": ["r²SCAN+rVV10 single point with electric field gradients (12 atoms, 120 k-points): 25 s on 4 vCPUs (Intel Xeon).", "r²SCAN+rVV10 single point (12 atoms, 120 k-points): 58 s on 4 vCPUs (Intel Xeon).", "Together these used 5.5 vCPU-minutes."]}}